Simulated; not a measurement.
{"material": "amorphous SiO₂/largely crystalline HfO₂ with an oxide layer of 75% Ca and 25% Sn", "family": "dipole layers between amorphous silica and largely crystalline hafnia", "design": {"dopant": "Sn", "codopant": "Ca", "share": 75}, "added_cations_1e14_per_cm2": {"Ca": 5.44, "Sn": 1.81}, "method": "Learned potentials made this structure. NEP89 quenched the two films, and PET-MAD relaxed them, and then, with every mass set to 25 u, melted the middle of the stack at 5000 K, held it at 3200 K for 4.5 ps, cooled it to 1400 K in 9 ps and then to 100 K, and relaxed it. r²SCAN at 500 eV (PAW, Γ point, dipole correction) then relaxed it for up to 12 steps, towards 0.12 eV/Å. Atoms tagged 0 stayed where the potentials put them, and those tagged 2 moved as one body. The undoped stacks' and crystalline oxides' values were calculated beforehand in the DFT code, with the same PAW files. A threshold shift is the vacuum step of a blank, which is the same stack with a layer of HfO₂, less this stack's.", "check_against_measurements": "This method missed its check: for six elements, differences between mean shifts were 0.32 V off, where 0.25 was allowed and predicting no change gives 0.44. That supports a large change's direction, and not its size. The other quantities are unchecked. No measured shift was compared for Ca. No measured shift was compared for Sn.", "limits": "There is no silicon channel, gate metal or fixed charge, and the layer was put at the interface by hand. The potentials have no explicit long-range electrostatics. PET-MAD's energies favour large dipoles more than r²SCAN's do, so it probably exaggerates differences between layers. The slab's free faces can set its gap. The melt's height is fixed by an assumed volume for each oxide, which the added thickness mostly repeats.", "note": "This is one small glass. Its step scatters from glass to glass by 0.6 to 1.2 V, depending on the layer, so only the mean of many is a prediction. A state's shares are as the DFT code divides it among the atoms, and another division would give other shares.", "zero_of_the_shifts": "The blank only adds HfO₂ to HfO₂, which should shift nothing, yet its vacuum step lies 0.26 ± 0.05 V from that of the stack with no layer, for an unknown cause. So the zero of these shifts is unsure by about that much, and those from the blank were mostly more negative than the measured ones.", "threshold_shift_of_all_cells_V": {"mean": -0.666, "standard_error": 0.08, "cells": 123, "mean_from_the_stack_with_no_layer": -0.394}, "r2SCAN": {"vacuum_step_hafnia_less_silica_eV": -1.087, "slab_gap_eV": 1.942, "highest_filled_state_shares": {"O": 0.93, "Si": 0.05, "Hf": 0.0, "Ca": 0.02, "Sn": 0.0}, "lowest_empty_state_shares": {"O": 0.52, "Si": 0.02, "Hf": 0.04, "Ca": 0.01, "Sn": 0.41}, "threshold_shift_V": -0.296, "largest_force_left_eV_per_angstrom": 0.425, "dopants": {"Ca": {"effective_coordination_number": 5.02, "oxygen_bond_angstrom": 2.342, "share_of_its_oxygens_on_Si": 0.57, "share_of_its_oxygens_on_Hf": 0.46}, "Sn": {"effective_coordination_number": 4.34, "oxygen_bond_angstrom": 1.994, "share_of_its_oxygens_on_Si": 0.44, "share_of_its_oxygens_on_Hf": 0.44}}, "Si_O_Si_bridges": 42, "oxygens_on_one_Si": 13, "O_O_bonds": 0}, "structure_from_the_learned_potentials": {"cell_angstrom": [10.5, 10.5, 29.0], "elements": "O O O O O O O O Si O Si O O O Si O Si O O Si O Si O O Si Si Si O O O Si O O O Si O Si O O O Si O O O O O O O O Si Si Si Si O Si O O O O Si O O Si O Si O Si O O O Si Si Hf O O Hf Hf O O O O Hf O O O O O Hf O Hf O O O O Hf O O Hf O Hf O Hf O O O O O O Hf O O O O Hf Hf Hf O Hf O O Hf O O O Hf O Hf O O O Hf Hf O O Hf O Hf O O O Hf O Hf O O Ca O O O Ca O O O O Ca O Sn Ca O Sn Ca Ca", "tags": "001010101101101100101000000111100101010101101000101000101111001110101011212122221212212111121121211212122211222212112122112122122122112111121211111111111111111111", "positions_angstrom": [[5.346, 7.885, 5.599], [6.791, 5.822, 6.0], [7.648, 10.17, 10.699], [0.037, 2.566, 6.815], [4.33, 4.144, 14.072], [3.437, 4.273, 8.234], [6.204, 6.036, 13.533], [1.665, 0.792, 5.847], [3.982, 8.077, 12.264], [6.853, 2.045, 10.156], [1.586, 2.216, 6.609], [6.992, 4.603, 9.744], [1.246, 0.505, 10.723], [2.336, 8.826, 7.345], [7.912, 0.926, 9.623], [10.172, 4.886, 12.625], [7.77, 0.373, 6.447], [4.191, 5.452, 5.975], [5.806, 3.865, 11.96], [1.474, 7.513, 7.822], [3.433, 1.263, 14.837], [8.383, 5.905, 6.269], [7.542, 0.557, 8.043], [5.347, 9.317, 7.795], [9.937, 8.491, 6.059], [5.214, 8.133, 8.91], [2.143, 9.734, 5.984], [1.67, 5.758, 11.096], [4.462, 7.479, 16.335], [3.782, 8.006, 9.609], [0.406, 1.806, 10.537], [5.153, 6.782, 7.994], [8.458, 3.424, 8.134], [0.252, 0.33, 16.22], [2.932, 2.97, 9.049], [4.378, 2.993, 10.007], [5.375, 6.476, 6.397], [7.474, 8.064, 12.411], [8.534, 5.994, 7.894], [5.181, 9.13, 11.81], [9.028, 3.075, 6.636], [2.129, 8.893, 15.547], [9.741, 4.961, 10.016], [8.937, 9.77, 6.148], [2.437, 8.376, 11.665], [9.098, 7.178, 5.522], [3.725, 9.862, 5.543], [1.899, 6.135, 7.042], [9.511, 1.314, 9.654], [8.52, 4.809, 9.004], [7.138, 7.384, 13.9], [2.922, 4.879, 6.803], [5.168, 9.394, 6.167], [10.449, 7.977, 7.513], [6.73, 8.892, 11.257], [0.84, 8.941, 5.28], [6.497, 8.078, 9.866], [10.161, 2.464, 11.792], [9.952, 7.241, 11.39], [0.024, 3.361, 13.12], [6.382, 10.398, 5.734], [2.355, 1.893, 7.995], [2.652, 7.107, 10.573], [1.638, 3.001, 10.076], [6.031, 3.42, 10.396], [8.192, 1.866, 5.939], [0.871, 9.32, 16.44], [2.261, 3.598, 6.011], [1.469, 7.413, 9.405], [8.988, 4.465, 5.784], [10.471, 5.773, 11.3], [5.843, 4.474, 13.514], [3.946, 2.504, 23.295], [4.01, 4.075, 19.66], [2.657, 4.257, 23.665], [5.442, 7.928, 17.927], [1.281, 4.256, 22.195], [0.158, 9.506, 21.899], [7.938, 5.999, 21.705], [7.933, 9.501, 21.704], [1.402, 9.568, 18.004], [3.943, 9.504, 23.296], [6.662, 0.744, 20.047], [5.412, 6.005, 21.897], [5.097, 7.754, 23.716], [7.478, 7.396, 17.474], [2.684, 9.504, 21.713], [5.613, 4.144, 18.342], [10.07, 4.837, 16.494], [0.086, 0.796, 18.42], [3.948, 0.974, 19.506], [7.902, 7.753, 23.657], [6.821, 2.4, 18.125], [7.423, 4.909, 17.656], [1.28, 7.757, 22.197], [9.255, 9.776, 18.14], [2.652, 0.754, 23.667], [2.817, 9.485, 19.461], [1.735, 7.762, 20.119], [3.948, 6.004, 23.293], [5.991, 0.853, 16.028], [6.532, 4.256, 22.19], [1.944, 5.692, 18.046], [10.343, 7.757, 23.72], [5.099, 4.255, 23.718], [2.654, 7.757, 23.668], [1.495, 2.57, 17.965], [9.729, 6.389, 18.581], [9.191, 9.504, 23.288], [2.688, 6.008, 21.712], [0.161, 2.506, 21.899], [5.407, 9.506, 21.9], [1.473, 4.225, 20.135], [9.193, 2.505, 23.289], [5.45, 0.829, 18.126], [9.089, 6.602, 16.543], [5.094, 0.755, 23.72], [2.701, 2.57, 19.578], [7.901, 0.757, 23.653], [10.341, 0.755, 23.717], [0.29, 4.518, 18.368], [4.168, 9.707, 17.748], [7.904, 4.258, 23.666], [7.069, 7.775, 20.032], [6.524, 0.756, 22.188], [7.935, 2.513, 21.705], [7.957, 9.688, 19.603], [0.164, 6.007, 21.904], [10.346, 4.254, 23.719], [1.449, 0.751, 20.035], [1.278, 0.756, 22.195], [9.193, 6.003, 23.291], [9.488, 2.474, 17.958], [6.726, 4.238, 20.085], [6.527, 7.756, 22.187], [4.968, 6.007, 18.46], [3.07, 6.11, 19.576], [4.149, 7.956, 19.582], [9.246, 0.875, 20.004], [2.686, 2.502, 21.713], [7.977, 5.954, 19.384], [5.409, 2.506, 21.9], [8.198, 2.578, 19.598], [9.263, 4.289, 19.795], [8.376, 6.702, 14.679], [3.067, 4.2, 12.133], [6.651, 9.716, 18.035], [6.624, 3.456, 14.557], [10.178, 8.237, 16.194], [4.407, 9.661, 15.279], [9.792, 2.78, 14.418], [1.607, 3.268, 13.415], [3.975, 6.541, 11.55], [4.479, 2.849, 17.202], [8.04, 9.664, 16.177], [3.944, 7.982, 13.825], [2.824, 6.895, 15.285], [1.402, 2.151, 15.407], [6.595, 8.613, 14.786], [4.918, 2.421, 15.262], [8.408, 3.301, 16.074], [0.31, 9.084, 10.797]]}, "structure_after_r2SCAN": {"cell_angstrom": [10.5, 10.5, 29.0], "elements": "O O O O O O O O Si O Si O O O Si O Si O O Si O Si O O Si Si Si O O O Si O O O Si O Si O O O Si O O O O O O O O Si Si Si Si O Si O O O O Si O O Si O Si O Si O O O Si Si Hf O O Hf Hf O O O O Hf O O O O O Hf O Hf O O O O Hf O O Hf O Hf O Hf O O O O O O Hf O O O O Hf Hf Hf O Hf O O Hf O O O Hf O Hf O O O Hf Hf O O Hf O Hf O O O Hf O Hf O O Ca O O O Ca O O O O Ca O Sn Ca O Sn Ca Ca", "tags": "001010101101101100101000000111100101010101101000101000101111001110101011212122221212212111121121211212122211222212112122112122122122112111121211111111111111111111", "positions_angstrom": [[5.346, 7.885, 5.599], [6.791, 5.822, 6.0], [7.52, 10.305, 10.669], [0.037, 2.566, 6.815], [4.744, 4.508, 14.15], [3.437, 4.273, 8.234], [6.67, 6.33, 13.414], [1.665, 0.792, 5.847], [4.131, 7.824, 12.349], [6.892, 2.156, 10.122], [1.586, 2.216, 6.609], [7.006, 4.704, 9.719], [1.308, 0.343, 10.39], [2.336, 8.826, 7.345], [7.913, 0.998, 9.584], [10.374, 4.647, 12.494], [7.77, 0.373, 6.447], [4.191, 5.452, 5.975], [5.97, 4.021, 11.958], [1.474, 7.513, 7.822], [4.097, 1.574, 14.713], [8.383, 5.905, 6.269], [7.542, 0.557, 8.043], [5.347, 9.317, 7.795], [9.937, 8.491, 6.059], [5.214, 8.133, 8.91], [2.143, 9.734, 5.984], [1.851, 5.647, 10.971], [5.454, 7.965, 16.155], [3.818, 8.062, 9.663], [0.482, 1.674, 10.43], [5.153, 6.782, 7.994], [8.458, 3.424, 8.134], [1.244, 0.744, 16.006], [2.932, 2.97, 9.049], [4.415, 3.093, 10.055], [5.375, 6.476, 6.397], [7.878, 8.231, 12.173], [8.534, 5.994, 7.894], [5.334, 8.941, 12.057], [9.028, 3.075, 6.636], [2.951, 9.112, 15.564], [9.804, 4.898, 9.959], [8.937, 9.77, 6.148], [2.587, 8.2, 11.818], [9.098, 7.178, 5.522], [3.725, 9.862, 5.543], [1.899, 6.135, 7.042], [9.503, 1.368, 9.637], [8.52, 4.809, 9.004], [7.697, 7.638, 13.705], [2.922, 4.879, 6.803], [5.168, 9.394, 6.167], [10.449, 7.977, 7.513], [6.808, 8.939, 11.221], [0.84, 8.941, 5.28], [6.491, 8.105, 9.876], [10.378, 2.124, 11.865], [10.153, 7.069, 11.48], [0.363, 3.18, 13.001], [6.382, 10.398, 5.734], [2.355, 1.893, 7.995], [2.744, 7.069, 10.542], [1.641, 2.944, 10.069], [6.078, 3.517, 10.375], [8.192, 1.866, 5.939], [1.64, 9.71, 16.331], [2.261, 3.598, 6.011], [1.526, 7.437, 9.423], [8.988, 4.465, 5.784], [10.648, 5.616, 11.22], [6.205, 4.794, 13.432], [4.921, 3.051, 22.99], [4.992, 4.606, 19.461], [3.632, 4.804, 23.36], [6.413, 8.452, 17.828], [2.256, 4.803, 21.89], [1.134, 10.053, 21.594], [8.913, 6.546, 21.4], [8.908, 10.048, 21.399], [2.2, 9.973, 17.874], [4.918, 10.051, 22.991], [7.645, 1.308, 19.728], [6.387, 6.552, 21.592], [6.072, 8.301, 23.411], [8.376, 7.929, 17.201], [3.66, 10.051, 21.408], [6.523, 4.658, 18.109], [10.983, 5.271, 16.144], [1.038, 1.317, 18.161], [4.904, 1.471, 19.316], [8.878, 8.3, 23.352], [7.724, 2.926, 17.785], [8.376, 5.456, 17.38], [2.255, 8.304, 21.892], [10.124, 10.358, 17.78], [3.627, 1.301, 23.362], [3.743, 9.977, 19.229], [2.686, 8.204, 19.772], [4.924, 6.551, 22.988], [6.699, 1.235, 15.814], [7.507, 4.803, 21.885], [3.049, 6.28, 17.401], [11.318, 8.304, 23.415], [6.074, 4.802, 23.413], [3.63, 8.304, 23.363], [2.396, 3.073, 17.69], [10.67, 6.826, 18.23], [10.166, 10.051, 22.983], [3.663, 6.555, 21.407], [1.136, 3.054, 21.594], [6.382, 10.053, 21.595], [2.49, 4.923, 19.666], [10.168, 3.052, 22.984], [6.349, 1.319, 17.922], [9.86, 6.979, 16.233], [6.07, 1.302, 23.415], [3.702, 3.083, 19.252], [8.876, 1.304, 23.348], [11.316, 1.302, 23.412], [1.105, 4.88, 18.047], [5.053, 10.155, 17.578], [8.879, 4.805, 23.361], [7.999, 8.299, 19.712], [7.499, 1.303, 21.883], [8.91, 3.06, 21.4], [8.917, 10.219, 19.303], [1.139, 6.554, 21.599], [11.321, 4.801, 23.414], [2.425, 1.303, 19.721], [2.253, 1.303, 21.89], [10.168, 6.55, 22.986], [10.416, 3.032, 17.687], [7.689, 4.772, 19.769], [7.502, 8.303, 21.882], [5.85, 6.505, 18.176], [4.016, 6.612, 19.342], [5.114, 8.433, 19.444], [10.211, 1.391, 19.714], [3.662, 3.049, 21.408], [8.962, 6.466, 19.148], [6.384, 3.053, 21.594], [9.104, 3.061, 19.31], [10.215, 4.765, 19.537], [8.988, 6.987, 14.433], [3.443, 4.243, 12.03], [7.559, 10.22, 17.794], [7.125, 3.841, 14.419], [10.958, 8.659, 15.922], [5.182, 9.991, 14.955], [10.306, 2.734, 14.43], [1.967, 3.214, 13.138], [4.159, 6.432, 11.442], [5.257, 3.247, 17.16], [8.8, 10.098, 15.858], [4.119, 7.468, 13.906], [3.705, 7.279, 15.813], [2.113, 2.629, 15.246], [7.26, 8.965, 14.522], [5.531, 2.759, 15.181], [9.077, 3.753, 15.848], [0.429, 8.976, 11.041]]}, "run_times": ["melt and quench of 2 cells with the learned potential PET-MAD, 64 runs (162 atoms): 1,901 to 6,134 s each on 4 vCPUs (AMD EPYC, Intel Xeon).", "r²SCAN relaxation, 128 runs (162 atoms): 123 to 1,045 s each on 16 vCPUs (AMD EPYC, Intel Xeon).", "HSE06 single point, 4 runs (162 atoms): 644 to 1,051 s each on 16 vCPUs (Intel Xeon)."]}